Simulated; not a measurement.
{"formula": "MgZnRhO4", "space_group": "Imma", "property": "surface energy and work function", "of": {"face": "(0 1 1)", "terminations": ["Rh, with Zn at 0.54 Å beneath it as cut", "Zn, with 3 O at 0.71 Å beneath it as cut"]}, "method": {"name": "r²SCAN on a slab", "program": "dft", "known_error": "In our r²SCAN tests on four faces of Fe and Ni, work functions were 0.25 to 1.0 eV too low, and Fe's mean surface energy matched measurement; other magnets' are untested."}, "notes": ["The slab was started in the crystal's magnetic order, and no other was tried at the face.", "The surface stress is rough: in our test on one face of a metal, it went from 0.8 to 1.9 N/m with the mesh and the thickness.", "The moments are sizes, for each element's outermost atoms, however deep those lie. Each is within a sphere whose radius is about 0.4 of its atom's shortest bond, so a change in that bond at the face changes the value by that alone.", "The cut breaks 9.8 Rh–O (1.97 to 2.03 Å) and 6.6 Zn–O (1.93 Å) bonds per nm², for the two new faces together.", "The slab's two sides differ, so its energy and stress are their means, and any pair of numbers is in the order of the terminations.", "The slab is bare and stoichiometric. A learned potential (PET-OMat) chose its cut and starting positions, from which r²SCAN relaxed it, with its middle held. A reconstruction may have been missed, and no other thickness was tried.", "The remaining notes are on the crystal's structure and ground state.", "Without a U, r²SCAN can turn an insulating oxide or halide with moments into a metal.", "r²SCAN can give a metal moments that are too large, or that the real one lacks, and can choose the wrong order."], "caution": "Some of these results are doubtful; see the notes after them.", "values": {"mean_surface_energy_J_per_m2": 2.23, "work_function_eV": [3.61, 6.3], "mean_tensile_surface_stress_averaged_over_directions_N_per_m": -1.7, "outer_atoms_move_out_from_slab_middle_A": [{"Rh": 0.04}, {"Zn": -0.53}], "moment_within_spheres_of_topmost_atoms_μB": [{"Rh": 0.62}, {"Rh": 0.95}], "their_moment_within_spheres_in_the_crystal_μB": [{"Rh": 0.51}, {"Rh": 0.51}]}, "structure": {"cell": {"a": 5.886, "b": 6.082, "c": 8.403}, "sites": [["Mg", "4c", 0.25, 0.25, 0.25], ["Zn", "4e", 0, 0.25, 0.6413], ["Rh", "4a", 0, 0, 0], ["O", "8h", 0, 0.0172, 0.2339], ["O", "8i", 0.2278, 0.25, 0.0025]], "relaxed_in": "r²SCAN", "starting_structure": "a calculated one from the Alexandria database", "slab": {"atoms": 42, "thickness_A": 14.8, "surface_cell": {"a": 5.89, "b": 5.96, "gamma": 60.4}}}, "ground_state": {"method": "r²SCAN", "program": "dft", "energy_above_hull_meV_per_atom": 15, "magnetic_order": "antiferromagnetic", "kind_of_order_is_decided_in_this_method": false}, "notes_on_the_results": {"notes": ["Another cut of this face gives 2.14 J/m².", "Another cut of this face, which the learned potential puts about as low or lower, wasn't calculated to the end or failed a check.", "The remaining notes are on the crystal's structure and ground state.", "The magnetic order is undecided, since the lowest states are too close to rank with confidence.", "The ground state leaves out spin–orbit coupling, which is strong on Rh, and can change or remove the moments, and with them the order and any gap."]}, "run_times": {"this_property": ["The learned potential PET-OMat, first guess at the structure, which DFT may not use (14 atoms): 10 s on 4 vCPUs (AMD EPYC).", "The learned potential PET-OMat, screening and relaxations of candidate slabs, 3 runs (at most 96 atoms): from 3.8 min (1 face) to 6.6 min (12 faces) on 16 vCPUs (AMD EPYC), summing to 15 min.", "r²SCAN relaxation in a fixed cell, 7 runs (spin-polarised, cell with vacuum): from 1.7 min (42 atoms, 49 k-points, 6 steps) to 11 min (84 atoms, 25 k-points, 9 steps) on 16 vCPUs, summing to 38 min.", "r²SCAN single point, 14 runs (spin-polarised): from 48 s (14 atoms, 1,400 k-points) to 9.5 min (84 atoms, 60 k-points, cell with vacuum) on 16 vCPUs, summing to 49 min.", "r²SCAN single point with band energies (84 atoms, 49 k-points, bands at 20 k-points, spin-polarised, cell with vacuum): 22 min on 16 vCPUs (Intel Xeon).", "Together these used 33 vCPU-hours.", "These runs were for 7 cuts of its faces together."]}}